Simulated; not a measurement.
{"formula": "MgZnO2", "space_group": "Pmc2_1", "property": "a dopant's or impurity's charge states, levels and formation energy", "of": {"defect": "interstitial Li"}, "series": ["Guests between the atoms in MgZnO2 (Pmc2_1)", "Li between the atoms in different crystals"], "results": {"r²SCAN": {"method": {"name": "r²SCAN supercell at one k-point, searched from several starting structures in PBEsol, corrected for its size, and set against HSE06's band edges, with the energies of the states that are stable or nearly so from a larger supercell of 160 atoms", "program": "VASP 6.6.1 for the supercells and the alignment of the band edges, and our DFT code for the host's permittivities, gap in HSE06 and competing phases, with our own scripts for the search, the relaxations and the size correction", "known_error": "As it's run here, against 10 measured levels of interstitials (all in Si or Ge), this method was 0.08 eV off on average, or 7% of the gap (18% at worst), where guessing mid-gap is 27% off. Any that it didn't find in the gap (2) count as at its edge. That passed our mark. The tests of the method as it's run here weren't blind: the calculation, and our rules for which values count, were refined after results on those cases had been seen, though nothing was fitted to them. Formation energies were checked only for 8 interstitial 3d metals in Si, and were 0.43 eV (16%) from measured ones on average, and mostly too low.", "formation_energies": "They are VASP's, all lowered by 0.04 eV, which is our DFT code's difference from it on single points at a charge of +1, each with its own elements. That is because VASP's PAW files here are lighter."}, "values": {"host_band_gap_in_HSE06_eV": 3.87, "stable_charges": [1, 0], "transition_levels": [{"charges": "+1/0", "rests_on": "a hydrogen-like model with r²SCAN's band mass", "above_valence_band_eV": 3.78, "below_conduction_band_eV": 0.08, "kind": "shallow donor"}], "formation_energy_with_fermi_level_at_valence_band_top_eV": {"+1": -1.96, "0": 1.83}, "formation_energy_with_fermi_level_in_mid_gap_eV": -0.02, "growth_for_these_energies": {"favours_the_defect": "most", "chemical_potentials_from_elements_at_0_K_eV": {"Li": -1.38}, "in_equilibrium_with": ["the phases into which the crystal would decompose, in its place", "elemental Zn", "solid ZnO from the Materials Project", "solid Li₁₀Zn₄O₉ from the Materials Project"]}}, "bader_charges": {"method": "Bader's partition of r²SCAN's density in our DFT code, on VASP's structures and spins, in units of e. They are usually much smaller than formal charges.", "by_the_cell's_charge": {"+1": {"guest": 0.88, "nearest_neighbours": [{"element": "Zn", "count": 2, "mean_charge": 1.24, "in_the_perfect_crystal": 1.27}, {"element": "O", "count": 3, "mean_charge": -1.52, "in_the_perfect_crystal": -1.5}]}}}, "second_code": {"method": "Our DFT code repeated the stable states in r²SCAN as single points on VASP's structures and spins, with its own PAW files and its own energies of the elements. It then searched each for a lower electronic state, with the spin free and the atoms held. The structures, the band edges, any change in a larger supercell and any hydrogen-like estimate are taken from the first calculation, so those aren't checked.", "formation_energy_from_the_elements_in_mid_gap": {"VASP_eV": -1.36, "dft_eV": -1.41, "difference_as_percent": -3.3}, "search_by_charge": {"+1": "It found no state more than 0.05 eV lower."}}}, "HSE06": {"method": {"name": "HSE06 supercell at one k-point, with the atoms relaxed from where r²SCAN left them after a search in PBEsol, and corrected for its size, with r²SCAN's changes of energy in a larger supercell of 160 atoms", "program": "Our DFT code, after the semilocal runs in VASP 6.6.1, with our own scripts for the search, the relaxations and the size correction", "known_error": "As it's run here, against 9 measured levels of interstitials (all in Si or Ge), this method was 0.13 eV off on average, or 12% of the gap (28% at worst), where guessing mid-gap is 26% off. Any that it didn't find in the gap (2) count as at its edge. That missed our pass mark, since it lacked over a fifth of the levels. It gave no value for 1 more. The tests of the method as it's run here weren't blind: the calculation, and our rules for which values count, were refined after results on those cases had been seen, though nothing was fitted to them."}, "values": {"host_band_gap_eV": 3.87, "stable_charges": [1, 0], "transition_levels": [{"charges": "+1/0", "rests_on": "a hydrogen-like model with r²SCAN's band mass", "above_valence_band_eV": 3.78, "below_conduction_band_eV": 0.08, "kind": "shallow donor"}]}}, "DD-RSH-CAM": {"method": {"name": "DD-RSH-CAM supercell at one k-point, with the atoms relaxed from where r²SCAN left them after a search in PBEsol, and corrected for its size, with r²SCAN's changes of energy in a larger supercell of 160 atoms", "program": "Our DFT code, after the semilocal runs in VASP 6.6.1, with our own scripts for the search, the relaxations and the size correction", "known_error": "As it's run here, against 9 measured levels of interstitials (all in Si or Ge), this method was 0.23 eV off on average, or 20% of the gap (54% at worst), and mostly too high, where guessing mid-gap is 26% off. Any that it didn't find in the gap (2) count as at its edge. That missed our pass mark, since it lacked over a fifth of the levels. It gave no value for 1 more. The tests of the method as it's run here weren't blind: the calculation, and our rules for which values count, were refined after results on those cases had been seen, though nothing was fitted to them."}, "values": {"host_band_gap_eV": 5.73, "stable_charges": [1, 0], "transition_levels": [{"charges": "+1/0", "rests_on": "a hydrogen-like model with r²SCAN's band mass", "above_valence_band_eV": 5.65, "below_conduction_band_eV": 0.08, "kind": "shallow donor"}]}}}, "agreement": "The functionals r²SCAN, HSE06 and DD-RSH-CAM agree that this defect can turn positive (a donor level), and that it is stable at a charge of +1 and 0. A level counts here however deep it is, and needn't dope the crystal. The one level that can be compared is (+1/0): r²SCAN, HSE06 and DD-RSH-CAM make it shallow by the same hydrogen-like model, and differ by 1% of the gap. These results aren't independent: the hybrids start from r²SCAN's structures and spins, or from each other's, and try no other charge, and r²SCAN takes HSE06's band edges.", "formation_energy_from_the_elements_in_mid_gap": {"about": "The guest comes from its element at 0 K, and any atom that it replaces returns to its own, so no compound limits their chemical potentials. The Fermi level is in the middle of HSE06's gap, and each method has its own lowest charge there. The elements have r²SCAN's structures and magnetic orders in each method, but for weak moments and moves worth under 0.05 eV, and any change that r²SCAN found in a larger supercell is added in each. Unless it's noted otherwise, the r²SCAN and rev-vdW-DF2 values are VASP's, shifted by our DFT code's difference from it on single points in r²SCAN. The HSE06 value comes from the same code and supercells as its levels, with no dispersion forces. The rev-vdW-DF2 value comes from single points in VASP on r²SCAN's structures and spins, at each charge within 0.5 eV of the lowest in r²SCAN. HSE06's and rev-vdW-DF2's formation energies haven't been checked against measurements.", "r²SCAN": {"program": "VASP, shifted towards our DFT code", "charge": 1, "energy_eV": -1.41}, "HSE06": {"program": "our DFT code", "charge": 1, "energy_eV": -1.3, "by_charge_with_fermi_level_at_valence_band_top_eV": {"+1": -3.23}}, "rev-vdW-DF2": {"program": "VASP, shifted towards our DFT code", "charge": 1, "energy_eV": -1.39}, "agreement": {"on_the_sign": "they agree", "spread_eV": 0.11, "spread_as_percent_of_the_mean_size": 8}}, "explaining_quantities": {"about": "These are for the first supercell, and the charges that came out stable, except those whose energy is only an estimate. Each functional relaxes from the last one's structure, and stops once it's predicted to gain under 8 meV more (16 in r²SCAN, after its first step), so distances may be a few hundredths of an Å off its own minimum, or still the last one's. One k-point can split bonds that should be equal, by as much as 6% for a soft centre in a narrow gap, and so a splitting of that size doesn't show a real distortion. A guest's move off its site may be false too. Orbitals are Kohn–Sham ones at the supercell's one k-point, which misses the band edges, and count from that functional's own valence-band top with no correction for the cell's charge, so they aren't transition levels. The nearest atoms needn't all be bonded.", "host_band_edges_on_r²SCAN's_structure_with_the_mean_potentials_aligned": {"r²SCAN": {"valence_band_top_eV": 0.0, "conduction_band_bottom_eV": 2.66}, "HSE06": {"valence_band_top_eV": -0.92, "conduction_band_bottom_eV": 2.95}}, "host_static_permittivity_in_r²SCAN_principal_values": [6.5, 6.9, 7.7], "r²SCAN": {"moments_and_shares": "within VASP's atomic spheres", "by_charge": {"+1": {"no_atom_moved_in_this_functional": true, "nearest_atoms_Å": {"O": [1.95, 1.95, 1.97], "Zn": [2.36, 2.37], "Mg": [2.41]}, "largest_move_of_a_host_atom_Å": 0.21, "the_cell's_moment_μB": 0, "highest_filled_orbital": {"eV": -0.1, "percent_on_the_guest": 0}, "lowest_empty_orbital": {"eV": 3.41, "percent_on_the_guest": 1}}}}, "HSE06": {"moments_and_shares": "Hirshfeld's and Voronoi's, in our DFT code", "by_charge": {"+1": {"nearest_atoms_Å": {"O": [1.94, 1.95, 1.96], "Zn": [2.36, 2.37], "Mg": [2.39]}, "largest_move_of_a_host_atom_Å": 0.18, "the_cell's_moment_μB": 0, "highest_filled_orbital": {"eV": -0.1, "percent_on_the_guest": 0}, "lowest_empty_orbital": {"eV": 4.64, "percent_on_the_guest": 1}}}}, "DD-RSH-CAM": {"moments_and_shares": "Hirshfeld's and Voronoi's, in our DFT code", "by_charge": {"+1": {"nearest_atoms_Å": {"O": [1.93, 1.93, 1.94], "Zn": [2.37, 2.37], "Mg": [2.39]}, "largest_move_of_a_host_atom_Å": 0.17, "the_cell's_moment_μB": 0, "highest_filled_orbital": {"eV": -0.14, "percent_on_the_guest": 0}, "lowest_empty_orbital": {"eV": 6.53, "percent_on_the_guest": 1}}}}}, "structure": {"host": {"relaxed_in": "r²SCAN", "relaxed_by": "our DFT code", "cell": {"a": 3.265, "b": 5.614, "c": 5.153}, "sites": [["Mg", "2a", 0, 0.1706, 0], ["Zn", "2b", 0.5, 0.333, 0.5002], ["O", "2a", 0, 0.1638, 0.6163], ["O", "2b", 0.5, 0.3324, 0.1146]], "starting_structure": "an ordered model of a disordered alloy, made by putting other elements into a structure from the Materials Project or the Crystallography Open Database and relaxing it with the learned potential PET-OMat"}, "defect_in_r²SCAN": {"supercell_vectors_Å": [[-6.529, 5.614, 5.153], [-6.529, 5.614, -5.153], [-6.529, -5.614, 5.153]], "the_16_nearest_atoms_from_the_guest_by_charge_Å": {"+1": [["O", -1.53, -0.89, -0.81], ["O", 1.54, -0.89, -0.8], ["O", 0.0, 1.83, -0.74], ["Zn", 1.75, -0.97, 1.25], ["Zn", -1.76, -0.96, 1.26], ["Mg", 0.0, 2.04, 1.28], ["Mg", 0.01, -1.94, -1.53], ["Zn", -1.7, 1.01, -1.5], ["Zn", 1.7, 1.01, -1.5], ["O", 0.0, -1.8, 1.7], ["O", 1.59, 0.96, 1.69], ["O", -1.59, 0.96, 1.69], ["O", 0.0, -3.74, -0.83], ["O", -3.27, 1.92, -0.8], ["O", 3.28, 1.92, -0.8], ["Mg", 0.0, -3.71, 1.14]]}}}, "notes": {"on all the methods": ["Charges from +1 to −1 were calculated, in a supercell of 64 atoms whose images lie 10.0 Å apart. There, at one mean-value k-point, away from Γ, VASP relaxed 31 defect structures with PBEsol, and then, with r²SCAN, the best at each charge that the defect held. A relaxation stops, often at its first step in the second functional, once it is predicted to gain under 4 meV more in the first or 8 meV in the second (16 after its first step), and that gain is counted. One that runs out of steps may have up to 50 meV left. The size correction (after Kumagai and Oba) uses a static permittivity of 6.5 to 7.7 by axis. Of the structures in PBEsol, 16 began from random places, at a charge of +1. An earlier best structure at each such charge was also relaxed further in PBEsol, towards a tolerance of 0.2 meV. Where PBEsol left other forms near the best there, the lowest few were relaxed in r²SCAN too. That stage found no clearly lower state that is counted.", "Only its likeliest places and some random ones were calculated, so a lower one may have been missed.", "A guest that takes a host atom's site, and leaves that atom between the others, can count as this defect too, but the search often misses such forms. The values aren't compared with those of the two as separate defects, which may cost less.", "Only the nearest neighbours are listed, so longer bonds may be left out.", "Every value leaves out spin–orbit coupling, which in r²SCAN hardly changes the host's gap.", "The host was relaxed with its symmetry kept. On a coarser k-mesh that both codes took, VASP's gap with the supercell's PAW files differs from our DFT code's in HSE06 by −0.040 eV (−1.0%), and in DD-RSH-CAM by −0.059 eV (−1.0%). The conduction-band bottom is set by our DFT code's gap, so depths below it from VASP's cells would change by as much against VASP's own.", "DD-RSH-CAM's share of exact exchange comes from the electronic permittivity in r²SCAN, and wasn't made self-consistent. Fitted to the screening in the random-phase approximation on r²SCAN's bands, its inverse range is 1.39 Å⁻¹.", "The search can still miss a lower structure. In 91 settled defects of a random sample, twelve further random starting structures at each charge that they held lowered the least energy at some Fermi level by over 0.1 eV in 11, in r²SCAN's first supercell. The median of those falls was 0.4 eV (17% of the gap), and the largest 1.9 eV. Counting unstable charges too, 27 of 424 states fell by over 0.1 eV. This record's search had one more round than was tested there, and how often that still misses a structure wasn't measured.", "To scale any error here, 0.1 eV is 2.6% of this crystal's gap in HSE06. The tests and other runs of ours that the methods' notes cite mostly used earlier builds of the programs."], "on r²SCAN": ["Aligned by the mean electrostatic potential, HSE06's valence-band top lies 0.92 eV below r²SCAN's, and its conduction-band bottom 0.29 eV above r²SCAN's, whose gap is 2.66 eV with the supercell's settings. Unless it is said below, a deep level stays put while those edges move, so its depth changes by that edge's shift.", "With r²SCAN, VASP also relaxed the states that are stable or nearly so in a larger supercell, of 160 atoms whose images lie 13.1 Å apart, and corrected them likewise. That changed their energies by −0.02 eV at +1. The results include those changes, while the structures are the first cell's. Any other charge takes the change of the nearest one that was repeated. Counting from the valence-band top, the first cell alone gave (+1/0) shallow, about 0.084 eV from the conduction-band bottom by a hydrogen-like model.", "The level (+1/0) is shallow: no deeper state of its electron was found by a search that began in PBEsol, and a hydrogen-like model with a calculated band mass of 0.3 free-electron masses binds it by roughly 0.084 eV.", "At a charge of +1, it has 3 O at 1.95 to 1.97 Å and 2 Zn at 2.37 Å.", "These energies put the crystal 51 meV per atom above its competing phases of other formulas, so it is taken as level with them, which narrows the chemical potentials' range or fixes them. From its element at 0 K, whatever else that would form, it costs 1.38 eV less.", "O₂ is taken as no richer than at 1000 K and 1 bar, and all else is at 0 K. With the Fermi level less than 1.96 eV above the valence-band top its energy is below zero, so it would form until it had pushed the Fermi level back. No growth is in equilibrium with so unstable a crystal. ", "HSE06 often makes so wide a gap too narrow, by a few tenths of an eV or, in the widest, by over 2 eV, so levels may lie further from one edge or both than is given, and one just inside the true gap may be missed. The edges' error also passes into the formation energies of charged states, and of those with a shallow or localised carrier.", "The chemical potentials rest on energies at 0 K in r²SCAN, by our DFT code, of the elements, the host and any competing phases, each relaxed within its symmetry and searched for lower magnetic states in small cells. Those phases were picked from lists of known and predicted crystals by earlier calculations and learned potentials' estimates, so one may have been missed. Unmeasured cells that seem to be only the host with a little of the guest weren't counted."], "on HSE06": ["Our DFT code then relaxed the perfect cell and two of the defect's structures in HSE06, on the same lattice. The perfect cell's atoms moved by up to 0.01 Å, which gained 0.00 eV, and the defect's structures were given the same moves beforehand. The valence-band top and the gap of 3.87 eV are HSE06's by our DFT code for the crystal's own cell, whose atoms were relaxed likewise, but on a k-mesh and with its symmetry kept. That hardly changed the gap.", "At each structure's end our DFT code searched for a lower electronic state, with the net spin free. The atoms were held in that search, so it can miss a state that is lower only once they have moved. For the states that count it found none more than 0.03 eV lower.", "With r²SCAN, VASP also relaxed the states that are stable or nearly so in a larger supercell, of 160 atoms whose images lie 13.1 Å apart, and corrected them likewise. That changed their energies by −0.02 eV at +1. HSE06 wasn't run in that cell, and its energies at those charges are given the same changes. Any other charge takes the change of the nearest one that was repeated.", "As the Fermi level rises through the gap, the defect's charge goes from +1 to 0. (+1/0) is shallow: no deeper state of its electron was found, and a hydrogen-like model with a calculated band mass of 0.3 free-electron masses binds it by roughly 0.084 eV. No negative state was found to be stable in the gap.", "Counting from the valence-band top, the study from r²SCAN's energies, in the same gap, has (+1/0) shallow, about 0.084 eV from the conduction-band bottom by a hydrogen-like model.", "At a charge of +1, it has 3 O at 1.95 Å and 2 Zn at 2.36 Å.", "In HSE06 some of the charge is in a band at a charge of 0, so that state is left out.", "The defect's own relaxation in HSE06 gained 0.01 eV at +1.", "These further numbers aren't settled. A state at a charge of 0 isn't counted, since some of the charge is in a band. If it is counted, then by HSE06's own states, at +1 and 0, (+1/0) lies 0.37 eV inside the conduction band. The energy of so spread an electron depends on the cell. At its one k-point, the perfect crystal's lowest empty level lies 0.88 eV above the conduction-band bottom, and the electron gains up to 0.17 eV by exchange with itself.", "A shallow level's depth isn't the hybrid's own, since the model takes the mass and permittivity that the study in r²SCAN used. HSE06 often makes so wide a gap too narrow, by a few tenths of an eV or, in the widest, by over 2 eV, so levels may lie further from one edge or both than is given, and one just inside the true gap may be missed."], "on DD-RSH-CAM": ["Our DFT code then relaxed the perfect cell and two of the defect's structures in DD-RSH-CAM, on the same lattice. The perfect cell's atoms moved by up to 0.01 Å, which gained 0.01 eV, and the defect's structures were given the same moves beforehand. The valence-band top and the gap of 5.73 eV are DD-RSH-CAM's by our DFT code for the crystal's own cell, whose atoms were relaxed likewise, but on a k-mesh and with its symmetry kept. That widened the gap by 0.01 eV. DD-RSH-CAM's share of exact exchange falls from 100% at short range to 30% at long range, which is the inverse of the crystal's electronic permittivity, and is half way between at 0.3 Å.", "At each structure's end our DFT code searched for a lower electronic state, with the net spin free. The atoms were held in that search, so it can miss a state that is lower only once they have moved. For the states that count it found none more than 0.03 eV lower.", "With r²SCAN, VASP also relaxed the states that are stable or nearly so in a larger supercell, of 160 atoms whose images lie 13.1 Å apart, and corrected them likewise. That changed their energies by −0.02 eV at +1. DD-RSH-CAM wasn't run in that cell, and its energies at those charges are given the same changes. Any other charge takes the change of the nearest one that was repeated.", "As the Fermi level rises through the gap, the defect's charge goes from +1 to 0. (+1/0) is shallow: no deeper state of its electron was found, and a hydrogen-like model with a calculated band mass of 0.3 free-electron masses binds it by roughly 0.084 eV. No negative state was found to be stable in the gap.", "Counting from the valence-band top, the study from r²SCAN's energies, in HSE06's gap of 3.9 eV, has (+1/0) shallow, about 0.084 eV from the conduction-band bottom by a hydrogen-like model.", "At a charge of +1, it has 3 O at 1.94 Å.", "In DD-RSH-CAM some of the charge is in a band at a charge of 0, so that state is left out.", "The defect's own relaxation in DD-RSH-CAM gained 0.04 eV at +1.", "These further numbers aren't settled. A state at a charge of 0 isn't counted, since some of the charge is in a band. If it is counted, then by DD-RSH-CAM's own states, at +1 and 0, (+1/0) lies 0.03 eV below the conduction-band bottom. The energy of so spread an electron depends on the cell. At its one k-point, the perfect crystal's lowest empty level lies 0.90 eV above the conduction-band bottom, and the electron gains up to 0.57 eV by exchange with itself.", "A shallow level's depth isn't the hybrid's own, since the model takes the mass and permittivity that the study in r²SCAN used. In our tests on oxides of Zn, Cd or main-group metals, DD-RSH-CAM's gap was usually wider than the measured one, in nine of them by 0.7 eV on average. So this gap may be too wide, and levels may lie nearer one edge or both than is given."]}, "run_times": ["HSE06 single point, with a search for lower states, in our DFT code (64 atoms): 516 s on 8 vCPUs (Intel Xeon).", "HSE06 relaxation, with a search for lower states, in our DFT code, 3 runs (64 to 65 atoms): 140 to 319 s each on 8 vCPUs (AMD EPYC, Intel Xeon).", "HSE06 band edges of the host in our DFT code (8 atoms): 12 s on 16 vCPUs (AMD EPYC).", "HSE06 relaxation of the host's own cell in our DFT code (8 atoms): 16 s on 8 vCPUs (AMD EPYC).", "HSE06 band edges of the host in our DFT code (8 atoms): 24 s on 8 vCPUs (AMD EPYC).", "DD-RSH-CAM single point, with a search for lower states, in our DFT code (64 atoms): 851 s on 8 vCPUs (Intel Xeon).", "DD-RSH-CAM relaxation, with a search for lower states, in our DFT code, 3 runs (64 to 65 atoms): 361 to 872 s each on 8 vCPUs (AMD EPYC, Intel Xeon).", "DD-RSH-CAM band edges of the host in our DFT code (8 atoms): 14 s on 16 vCPUs (AMD EPYC).", "DD-RSH-CAM relaxation of the host's own cell in our DFT code (8 atoms): 81 s on 8 vCPUs (Intel Xeon).", "DD-RSH-CAM band edges of the host in our DFT code (8 atoms): 54 s on 8 vCPUs (Intel Xeon).", "HSE06 single point of a reference in our DFT code (1 atoms): 10 s on 8 vCPUs (AMD EPYC).", "r²SCAN single point, with a search for lower states, in our DFT code, 2 runs (64 to 65 atoms): 28 to 30 s each on 8 vCPUs (AMD EPYC).", "r²SCAN single point of a reference in our DFT code (1 atoms): 3 s on 8 vCPUs (AMD EPYC)."]}